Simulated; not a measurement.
{"formula": "K3Cd2SbO6", "space_group": "C2/m", "property": "point defect", "of": {"defect": "Ba on K's site", "site": ["K", "4g", 0, 0.324, 0]}, "method": {"name": "r²SCAN supercell at one k-point, searched from several starting structures in PBEsol, relaxed in VASP, given its energies by single points in our DFT code, corrected for its size, and set against HSE06's band edges", "program": "VASP 6.6.1 for the supercells' structures, with our DFT code for their energies, our DFT code for the band edges and the permittivity, and pydefect 0.10.1 for the correction", "known_error": "Twenty donors' levels were 0.15 eV from measured ones on average, but the seven deeper than 0.1 eV were 0.4 off and the worst 1.4; formation energies were 0.5 eV off for Schottky and Frenkel pairs, nearly all in halides, and a like calculation of neutral oxygen vacancies was 0.8 eV off. All those tests but the oxygen vacancies' had VASP's energies for the supercells, and not our DFT code's. The cells weren't relaxed again in our DFT code, which would usually change the energies only slightly."}, "notes": ["Charges from +1 to −1 were calculated, in a supercell of 60 atoms whose images lie 9.8 Å apart. There, at one mean-value k-point, away from Γ, VASP relaxed twelve defect structures with PBEsol, and then, with r²SCAN, the best at each charge that the defect held. A relaxation stops, often at its first step in the second functional, once it is predicted to gain under 4 meV more in the first or 8 meV in the second, and that gain is counted. One that runs out of steps may have up to 50 meV left. The size correction (after Kumagai and Oba) uses a static permittivity of 7.8 to 11.8 by axis. Of two sites it is on the one that is lowest at a charge of +1, by 0.09 eV in PBEsol. Its other charges were started only there, and on another site its levels may differ.", "The remaining notes are on the crystal's structure and ground state.", "The gap of an oxide of Zn, Cd, In or tetravalent Sn in r²SCAN is often half the real one."], "caution": "Some of these results are doubtful; see the notes after them.", "values": {"host_band_gap_eV": 3.33, "stable_charges": [1, 0], "transition_levels": [{"charges": "+1/0", "above_valence_band_eV": 3.28, "below_conduction_band_eV": 0.05, "kind": "shallow donor"}], "formation_energy_with_fermi_level_at_valence_band_top_eV": {"+1": -1.73, "0": 1.55}, "formation_energy_with_fermi_level_in_mid_gap_eV": -0.07, "growth_for_these_energies": {"favours_the_defect": "most", "chemical_potentials_from_elements_at_0_K_eV": {"Ba": -3.37, "K": -1.18}, "in_equilibrium_with": ["solid CdO from the Materials Project", "solid KCd₁₃ from the Materials Project", "solid Ba₃CdSb₂O₉ (structure by analogy)", "solid KBa₃SbO₆ (structure by analogy)"]}}, "structure": {"cell": {"a": 5.797, "b": 10.029, "c": 6.353, "beta": 107.64}, "sites": [["K", "2a", 0, 0, 0], ["K", "4g", 0, 0.324, 0], ["Cd", "4h", 0, 0.1659, 0.5], ["Sb", "2d", 0, 0.5, 0.5], ["O", "4i", 0.2735, 0, 0.6895], ["O", "8j", 0.2084, 0.3542, 0.6859]], "relaxed_in": "r²SCAN", "starting_structure": "a calculated one from the Alexandria database"}, "ground_state": {"method": "r²SCAN", "program": "our DFT code", "energy_above_hull_meV_per_atom": 0, "magnetic_order": "none"}, "notes_on_the_results": {"notes": ["Aligned by the mean electrostatic potential, HSE06's valence-band top lies 0.76 eV below r²SCAN's, and its conduction-band bottom 0.24 eV above r²SCAN's, whose gap is 2.32 eV with the supercell's settings. These values leave out spin–orbit coupling, which hardly changes the ground state's gap. Unless it is said below, a deep level stays put while those edges move, so its depth changes by that edge's shift.", "The formation energies and levels are from single points in our DFT code with r²SCAN, at the same k-point, on the structures that VASP relaxed: the perfect cell's and the defect's at charges of +1 and −1. The elements' energies are our DFT code's too, as the chemical potentials are. The structures, the spins, the orbitals that decide which states count and the band masses are VASP's. So are r²SCAN's own gap and band edges above.", "The level (+1/0) is shallow: no deeper state of its electron was found by a search that began in PBEsol, and a hydrogen-like model with a calculated band mass of 0.34 free-electron masses binds it by roughly 0.047 eV.", "At a charge of +1, it has 6 O at 2.62 to 2.76 Å, where K had 6 O at 2.64 to 2.83 Å.", "At a charge of −1 the extra electrons spread widely from each of the search's usual starting structures that settled in PBEsol, whose conduction band lies too low. So four distorted starting structures were relaxed again at a k-point where that band lies 0.87 eV higher. The lowest structure that kept those electrons localised was relaxed in r²SCAN at the usual k-point, and kept them there too.", "With the Fermi level at the valence-band top, the formation energy is 5.73 eV at a charge of −1. By these runs that charge is never stable, and in a larger cell the defect may not keep it.", "O₂ is taken as no richer than at 1000 K and 1 bar, and all else is at 0 K. With the Fermi level less than 1.73 eV above the valence-band top its energy is below zero, so it would form until it had pushed the Fermi level back.", "Only the nearest neighbours are listed, so longer bonds may be left out. HSE06 often makes so wide a gap too narrow, by a few tenths of an eV or, in the widest, by over 2 eV, so levels may lie further from one edge or both than is given, and one just inside the true gap may be missed. The edges' error also passes into the formation energies of charged states, and of those with a shallow or localised carrier."]}, "run_times": {"this_property": ["Our DFT code, r²SCAN single point, 4 runs: from 14 s (60 atoms, 1 k-point, charged cell) to 20 s (12 atoms, 60 k-points) on 4 vCPUs (Intel Xeon), summing to 62 s.", "Our DFT code, HSE06 single point with band energies (12 atoms, 63 k-points, bands at 4 k-points): 2.4 min on 16 vCPUs (Intel Xeon).", "Our DFT code, r²SCAN single point with band energies (12 atoms, 5×5×5 k-mesh, bands at 4 k-points): 20 s on 4 vCPUs (Intel Xeon).", "Our DFT code, r²SCAN DFPT Γ-point phonons, permittivity and Born charges with their ground state (12 atoms, 100 k-points, further k-points of its own for the field's response): 39 s on 16 vCPUs (Intel Xeon).", "pydefect, finite-size charge corrections, 12 runs: 2 s each on 4 vCPUs (AMD EPYC), summing to 24 s.", "Its runs, timed or not, include those on the perfect crystal, and any on an element, but not those behind its hull of competing phases."]}}